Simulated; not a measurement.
{"formula": "Zr3Co2Sn3", "space_group": "Cmcm", "property": "electric field gradients and quadrupole couplings", "method": {"name": "r²SCAN", "program": "dft", "known_error": "In our tests on 74 crystals, none a known magnet or with a U, 83 quadrupole couplings lay typically 10% from the measured ones, but small ones can be far off, and in four salts with nearly degenerate d orbitals Fe's Mössbauer splittings were mostly 1.6 to 3 times too large."}, "notes": ["The gradients are for atoms at rest. Vzz is the tensor's principal value of largest size. A coupling is the size of eQVzz/h, for the isotope's tabulated quadrupole moment Q (Stone, IAEA, INDC(NDS)-0833, 2021). A site's number counts its element's sites in the structure's order.", "Spin–orbit coupling is left out, which can move the gradients at and beside Sn. In our tests it moved some heavy elements' by next to nothing, and Bi's in Bi₂Se₃ by over half.", "The gradients are those of the magnetic state, whose order, uneven filling of the orbitals or slight distortion can give a site a gradient or an asymmetry that the structure's symmetry forbids. Where it makes a site's atoms differ, the largest is given. An NQR line leaves out the hyperfine field of that order, which would split it.", "The remaining notes are on the crystal's structure and ground state.", "r²SCAN puts the magnetic metals Cr, Fe and Co too low in energy beside many of their compounds, so one that has been made can seem unstable, most of all where that element is among its competing phases.", "r²SCAN can give a metal moments that are too large, or that the real one lacks, and can choose the wrong order."], "caution": "Some of these results are doubtful; see the notes after them.", "values": {"sites": {"Zr1": {"Vzz_1e21_V_per_m2": 2.84, "asymmetry": 0.24, "isotope": "91Zr", "quadrupole_coupling_size_MHz": 12.1, "highest_NQR_line_MHz": 3.58}, "Zr2": {"Vzz_1e21_V_per_m2": -6.34, "asymmetry": 0.35, "isotope": "91Zr", "quadrupole_coupling_size_MHz": 27.0, "highest_NQR_line_MHz": 7.91}, "Co": {"Vzz_1e21_V_per_m2": -5.03, "asymmetry": 0.58, "Vzz_axis": "along a", "isotope": "59Co", "quadrupole_coupling_size_MHz": 51.1, "highest_NQR_line_MHz": 10.6}, "Sn1": {"Vzz_1e21_V_per_m2": -3.24, "asymmetry": 0.95}, "Sn2": {"Vzz_1e21_V_per_m2": 18.8, "asymmetry": 0.11}}}, "structure": {"cell": {"a": 4.233, "b": 10.313, "c": 14.167}, "sites": [["Zr", "4c", 0, 0.1568, 0.25], ["Zr", "8f", 0, 0.4339, 0.1115], ["Co", "8f", 0, 0.3004, 0.6176], ["Sn", "4c", 0, 0.8684, 0.25], ["Sn", "8f", 0, 0.1368, 0.0353]], "relaxed_in": "r²SCAN", "starting_structure": "a guess, made by putting other elements into another crystal's structure, and relaxing or resizing it with learned potentials"}, "ground_state": {"method": "r²SCAN", "program": "dft", "energy_above_hull_meV_per_atom": 94, "magnetic_order": "antiferromagnetic"}, "notes_on_the_results": {"notes": ["By Löwdin's projections, Co's d orbitals hold 7.91 electrons, and dxy + dx²−y² − (dxz + dyz)/2 − dz² is −0.13, with z along the axis of Vzz. These counts move charge from anions to cations, so they compare only between sites with like neighbours, and to about 0.03 electron. A positive imbalance makes Vzz more positive, but uneven p orbitals, which aren't counted, often outweigh it.", "At Zr1, Zr2, Sn1 and Sn2, a coarser mesh of k-points may change the gradient by up to a quarter, or by 0.04 × 10²¹ V/m² where it is small.", "Where the asymmetry is near 1, Vzz's sign and axis say little."]}, "run_times": {"this_property": ["r²SCAN single point with electric field gradients, 2 runs (32 atoms, spin-polarised): 87 s (84 k-points) and 4.0 min (168 k-points) on 16 vCPUs (Intel Xeon).", "r²SCAN single point (32 atoms, 144 k-points, spin-polarised): 2.4 min on 16 vCPUs (Intel Xeon).", "Together these used 2.1 vCPU-hours."]}}